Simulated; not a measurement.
{"formula": "K2CaCeO4", "space_group": "P2/m", "property": "Bader charges", "method": {"name": "r²SCAN, with Bader's analysis of the density", "program": "our DFT code", "known_error": "In our tests on over 100 crystals, our DFT code's and VASP's mean charges of an element differed by 0.01 e in the median, and by about 0.3 e at most, in perchlorates, where our DFT code's match a calculation with all the electrons."}, "notes": ["A Bader charge is not an oxidation state: in a salt it's usually smaller, and in an alloy it also counts how the atoms share the space.", "Our own script averages the atoms' charges, and gives any maximum of the density on a bond between two like atoms of a non-metal or metalloid to those atoms.", "The remaining notes are on the crystal's structure and ground state.", "The gap in r²SCAN is typically 20 to 30% too narrow, by our tests."], "values": {"mean_charges_e": {"K": 0.81, "Ca": 1.55, "Ce": 2.25, "O": -1.36}, "mean_basin_volumes_Å3": {"K": 19.0, "Ca": 12.1, "Ce": 16.2, "O": 16.5}}, "structure": {"cell": {"a": 6.021, "b": 3.567, "c": 6.478, "beta": 107.92}, "sites": [["K", "1a", 0, 0, 0], ["K", "1e", 0.5, 0.5, 0], ["Ca", "1f", 0, 0.5, 0.5], ["Ce", "1g", 0.5, 0, 0.5], ["O", "2m", 0.2505, 0, 0.6863], ["O", "2n", 0.2811, 0.5, 0.309]], "relaxed_in": "r²SCAN", "starting_structure": "a calculated one from the Alexandria database"}, "ground_state": {"method": "r²SCAN", "program": "our DFT code", "energy_above_hull_meV_per_atom": 2, "magnetic_order": "none"}, "run_times": {"this_property": ["Our DFT code, r²SCAN single point with Bader charges (8 atoms, 288 k-points): 41 s on 4 vCPUs (Intel Xeon)."]}}